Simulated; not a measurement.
{"formula": "DyZn", "space_group": "Pm-3m", "property": "Bader charges", "method": {"name": "r²SCAN, with Bader's analysis of the density", "program": "our DFT code", "known_error": "In our tests on ten compounds of lanthanides with 4f in the core, our DFT code's charge on the lanthanide was 0.03 to 0.08 e higher than VASP's, and no other element's differed by more."}, "notes": ["A Bader charge is not an oxidation state: in a salt it's usually smaller, and in an alloy it also counts how the atoms share the space.", "Our own script averages the atoms' charges, and gives any maximum of the density on a bond between two like atoms of a non-metal or metalloid to those atoms.", "Electrons between the atoms, as in an electride, count as an atom's unless the density has a maximum there.", "The remaining notes are on the crystal's structure and ground state.", "Dy is calculated as trivalent, with its 4f electrons held in the core, so their moment and levels are left out. Its PAW file is pslibrary's, regenerated with an added f projector that was set by agreement with VASP."], "caution": "The crystal's structure or ground state is in some doubt; see the notes after the results.", "values": {"mean_charges_e": {"Dy": 1.32, "Zn": -1.32}, "mean_basin_volumes_Å3": {"Dy": 18.9, "Zn": 25.6}}, "structure": {"cell": {"a": 3.544}, "sites": [["Dy", "1a", 0, 0, 0], ["Zn", "1b", 0.5, 0.5, 0.5]], "relaxed_in": "r²SCAN", "starting_structure": "a calculated one from the Materials Project"}, "ground_state": {"method": "r²SCAN", "program": "our DFT code", "energy_above_hull_meV_per_atom": 0, "magnetic_order_without_4f_moments": "ferromagnetic", "kind_of_order_is_decided_in_this_method": false}, "notes_on_the_results": {"notes": ["The remaining notes are on the crystal's structure and ground state.", "DFT often gives a metal weak moments, outside its 4f shells, that the real one lacks, so this one's may not be real."]}, "run_times": {"this_property": ["Our DFT code, r²SCAN single point with Bader charges (2 atoms, 4,394 k-points, spin-polarised): 15 s on 4 vCPUs (AMD EPYC)."]}}